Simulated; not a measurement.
{"formula": "HgGaAlSe4", "space_group": "I-4", "property": "electric field gradients and quadrupole couplings", "method": {"name": "r²SCAN+rVV10", "program": "dft", "known_error": "These runs use's own PAW data, which differ from the ground state's."}, "notes": ["The gradients are for atoms at rest. Vzz is the tensor's principal value of largest size. A coupling is the size of eQVzz/h, for the isotope's tabulated quadrupole moment Q (Stone, IAEA, INDC(NDS)-0833, 2021).", "Spin–orbit coupling is left out, which can move the gradients at and beside Hg. In our tests it moved some heavy elements' by next to nothing, and Bi's in Bi₂Se₃ by over half.", "We haven't compared a gradient at Hg with measurement, so the known error doesn't cover it.", "The remaining notes are on the crystal's structure and ground state.", "The gap in r²SCAN+rVV10 is typically 20 to 30% too narrow, by our tests.", "With spin–orbit coupling a gap in r²SCAN+rVV10 is usually too narrow, so it needn't be nearer the real one than the gap without."], "values": {"sites": {"Hg": {"Vzz_1e21_V_per_m2": 5.23, "asymmetry": 0.0, "Vzz_axis": "along c", "isotope": "201Hg", "quadrupole_coupling_size_MHz": 48.9, "highest_NQR_line_MHz": 24.5}, "Ga": {"Vzz_1e21_V_per_m2": 1.45, "asymmetry": 0.0, "isotope": "69Ga", "quadrupole_coupling_size_MHz": 5.99, "highest_NQR_line_MHz": 3.0}, "Al": {"Vzz_1e21_V_per_m2": -0.59, "asymmetry": 0.0, "isotope": "27Al", "quadrupole_coupling_size_MHz": 2.1, "highest_NQR_line_MHz": 0.631}, "Se": {"Vzz_1e21_V_per_m2": -16.0, "asymmetry": 0.51}}}, "structure": {"cell": {"a": 5.752, "c": 10.81}, "sites": [["Hg", "2a", 0, 0, 0], ["Ga", "2c", 0, 0.5, 0.25], ["Al", "2b", 0, 0, 0.5], ["Se", "8g", 0.2229, 0.2371, 0.6386]], "relaxed_in": "r²SCAN+rVV10", "starting_structure": "a calculated one from the Open Quantum Materials Database"}, "ground_state": {"method": "r²SCAN+rVV10", "program": "dft", "energy_above_hull_meV_per_atom": 3, "magnetic_order": "none"}, "run_times": {"this_property": ["r²SCAN+rVV10 single point with electric field gradients (7 atoms, 245 k-points): 24 s on 4 vCPUs (Intel Xeon)."]}}